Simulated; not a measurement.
{"formula": "Th2Co17", "space_group": "R-3m", "property": "electric field gradients and quadrupole couplings", "method": {"name": "r²SCAN", "program": "dft", "known_error": "In our tests on 74 crystals, none a known magnet or with a U, 83 quadrupole couplings lay typically 10% from the measured ones, but small ones can be far off, and in four salts with nearly degenerate d orbitals Fe's Mössbauer splittings were mostly 1.6 to 3 times too large."}, "notes": ["The gradients are for atoms at rest. Vzz is the tensor's principal value of largest size. A coupling is the size of eQVzz/h, for the isotope's tabulated quadrupole moment Q (Stone, IAEA, INDC(NDS)-0833, 2021). A site's number counts its element's sites in the structure's order.", "Spin–orbit coupling is left out, which can move the gradients at and beside Th. In our tests it moved some heavy elements' by next to nothing, and Bi's in Bi₂Se₃ by over half.", "We haven't compared a gradient at Th with measurement, so the known error doesn't cover it.", "The gradients are those of the magnetic state, whose order, uneven filling of the orbitals or slight distortion can give a site a gradient or an asymmetry that the structure's symmetry forbids. Where it makes a site's atoms differ, the largest is given. An NQR line leaves out the hyperfine field of that order, which would split it.", "The remaining notes are on the crystal's structure and ground state.", "r²SCAN can give a metal moments that are too large, or that the real one lacks, and can choose the wrong order."], "caution": "Some of these results are doubtful; see the notes after them.", "structure": {"cell": {"a": 8.338, "c": 12.183}, "sites": [["Th", "6c", 0, 0, 0.3431], ["Co", "6c", 0, 0, 0.095], ["Co", "9d", 0.5, 0, 0.5], ["Co", "18f", 0.2813, 0, 0], ["Co", "18h", 0.1648, 0.8352, 0.1787]], "relaxed_in": "r²SCAN", "starting_structure": "a calculated one from the Materials Project"}, "values": {"sites": {"Th": {"Vzz_1e21_V_per_m2": 11.5, "asymmetry": 0.0, "isotope": "229Th", "quadrupole_coupling_size_MHz": 867, "highest_NQR_line_MHz": 260}, "Co1": {"Vzz_1e21_V_per_m2": 4.76, "asymmetry": 0.0, "Vzz_axis": "along c (towards a neighbouring Co)", "isotope": "59Co", "quadrupole_coupling_size_MHz": 48.3, "highest_NQR_line_MHz": 10.3}, "Co2": {"Vzz_1e21_V_per_m2": 6.46, "asymmetry": 0.66, "Vzz_axis": "at 72° to its shortest bond (to Co)", "isotope": "59Co", "quadrupole_coupling_size_MHz": 65.6, "highest_NQR_line_MHz": 13.4}, "Co3": {"Vzz_1e21_V_per_m2": -3.29, "asymmetry": 0.3, "Vzz_axis": "along c", "isotope": "59Co", "quadrupole_coupling_size_MHz": 33.4, "highest_NQR_line_MHz": 7.1}, "Co4": {"Vzz_1e21_V_per_m2": 2.05, "asymmetry": 0.82, "Vzz_axis": "at 62° to its shortest bond (to Co)", "isotope": "59Co", "quadrupole_coupling_size_MHz": 20.9, "highest_NQR_line_MHz": 4.15}}}, "ground_state": {"method": "r²SCAN", "program": "dft", "energy_above_hull_meV_per_atom": 0, "magnetic_order": "ferromagnetic"}, "notes_on_the_results": {"notes": ["By Löwdin's projections, Co1's d orbitals hold 7.76 electrons, and dxy + dx²−y² − (dxz + dyz)/2 − dz² is +0.09, with z along the axis of Vzz; Co2's d orbitals hold 7.75 electrons, and dxy + dx²−y² − (dxz + dyz)/2 − dz² is +0.07, with z along the axis of Vzz; Co3's d orbitals hold 7.78 electrons, and dxy + dx²−y² − (dxz + dyz)/2 − dz² is +0.01, with z along the axis of Vzz. These counts move charge from anions to cations, so they compare only between sites with like neighbours, and to about 0.03 electron. A positive imbalance makes Vzz more positive, but uneven p orbitals, which aren't counted, often outweigh it.", "At Th, a coarser mesh of k-points may change the gradient by up to a quarter, or by 0.04 × 10²¹ V/m² where it is small.", "Where the asymmetry is near 1, Vzz's sign and axis say little."]}, "run_times": {"this_property": ["r²SCAN single point with electric field gradients, 2 runs (19 atoms, spin-polarised): 79 s (400 k-points) and 2.2 min (864 k-points) on 16 vCPUs (AMD EPYC).", "r²SCAN single point (19 atoms, 400 k-points, spin-polarised): 86 s on 16 vCPUs (AMD EPYC).", "Together these used 79 vCPU-minutes."]}}